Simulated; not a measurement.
{"formula": "SnSeS", "space_group": "P3m1", "property": "band gap", "method": {"name": "HSE06, without phonons or spin–orbit coupling, but for the values that name the coupling", "program": "dft", "known_error": "In our tests on 150 semiconductors to which it gave 1 to 4 eV, HSE06 missed the measured gap by 0.3 eV on average, and was up to about 1 eV too narrow in ionic ones."}, "notes": ["HSE06's band edges were sought on its k-mesh, at points where the ground state's bands lie at or near their edges, and where its own levels pointed to a narrower gap. So a place that symmetry doesn't fix is usually taken from those bands, and is only rough.", "The change that spin–orbit coupling makes to the gap is from HSE06 made self-consistent with it.", "In our tests on 16 gaps under 4 eV, HSE06 with the coupling was 0.2 eV narrower than measured on average, and it can be 1 eV narrower in an ionic crystal.", "Coordinates of k are in the reciprocal axes of the conventional cell."], "values": {"band_gap_eV": 1.62, "gap_type": "indirect", "valence_top_at": "near k = (0.09, 0, 0.24)", "conduction_bottom_at": "near k = (0, 0.45, 0.33)", "least_direct_gap_eV": 2.19, "least_direct_gap_at": "near k = (0, 0.45, 0.27)", "band_gap_with_spin_orbit_eV": 1.48, "least_direct_gap_with_spin_orbit_eV": 2.06}, "measured": ["Measured on SnSSe (alloy, P-3m1): band gap 1.59 eV (nanostructure, diffuse reflectance)."], "structure": {"cell": {"a": 3.744, "c": 6.097}, "sites": [["Sn", "1a", 0, 0, 0], ["Se", "1b", "1/3", "2/3", 0.2611], ["S", "1c", "2/3", "1/3", 0.7624]], "relaxed_in": "r²SCAN+rVV10", "starting_structure": "a calculated one from the Materials Project"}, "ground_state": {"method": "r²SCAN+rVV10", "program": "dft", "energy_above_hull_meV_per_atom": 14, "band_gap_eV": 1.2, "band_gap_with_spin_orbit_eV": 1.08, "magnetic_order": "none"}, "notes_on_the_results": {"notes": ["The remaining notes are on the crystal's structure and ground state.", "Another structure of this formula, one from OQMD in space group Pmn2_1, lies 9 meV per atom below the crystal."]}, "run_times": {"this_property": ["HSE06 single point with band energies, 2 runs (3 atoms): 9 s (75 k-points, bands at 4 k-points) and 25 s (243 k-points, bands at 7 k-points) on 16 vCPUs (Intel Xeon).", "HSE06+SOC single point with band energies (3 atoms, 75 k-points, bands at 4 k-points): 32 s on 16 vCPUs (AMD EPYC).", "Together these used 18 vCPU-minutes."]}}